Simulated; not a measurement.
{"formula": "K2TlIrBr6", "space_group": "R-3", "property": "orbital make-up of the electronic states", "method": {"name": "r²SCAN+rVV10, with Löwdin's projections of the states", "program": "our DFT code", "known_error": "In our tests on 61 crystals, our DFT code and VASP agreed within 0.05 eV on a centre and 1 point on a share nine times in ten, but another choice of orbitals often changes a share by 10 to 60% of itself, and typically moves a centre by 0.1 eV, or by 0.3 for an early metal's d and 0.7 for a metal's p."}, "notes": ["Our DFT code projects the states on free atoms' orbitals, made orthogonal by Löwdin's method, and our own script averages over energy, so counts and shares are approximate.", "A shell's centre is the mean energy of the middle 80% of its filled states, over all its element's atoms, and its marks are the means around their 10% and 90% points. Its count includes its share of the bonds, so a formally empty shell has one too.", "Energies are from the valence-band top, and states are counted down to −12 eV, or −17 for K 3p, Tl 6s, Tl 6p and Br 4p. A shell may have gaps between its marks, so its centre is a mean and needn't be a level. Weight in a distant band can pull a mark far out, and the centre too.", "The shares of the highest filled and the lowest empty state are means over any states that are degenerate with them. Those within 0.3 eV can differ, since a flatter band nearby can outweigh that state.", "The rest of the states lies in shells that aren't named, such as most elements' outer s, or in no orbital, as between the atoms. Most metals' empty p shells aren't projected on, so their neighbours' counts and shares take in part of that weight.", "These states are calculated without spin–orbit coupling, which would split Br 4p, Ir 5d and Tl 6p.", "The remaining notes are on the crystal's structure and ground state.", "In our tests on compounds of Rh, Ir, Pd, Pt or Au with oxygen or a halogen, the gap in r²SCAN+rVV10 was typically 30 to 50% narrower than HSE06's, which may itself be too wide.", "With spin–orbit coupling a gap in r²SCAN+rVV10 is usually too narrow, so it needn't be nearer the real one than the gap without."], "structure": {"cell": {"a": 7.998, "c": 17.374}, "sites": [["K", "6c", 0, 0, 0.2598], ["Tl", "3a", 0, 0, 0], ["Ir", "3b", 0, 0, 0.5], ["Br", "18f", 0.0476, 0.2777, 0.5817]], "relaxed_in": "r²SCAN+rVV10", "starting_structure": "a calculated one from the Alexandria database"}, "values": {"filled_shells": {"K 3p": {"electrons_per_atom": 6.0, "centre_eV": -13.15, "lower_mark_eV": -13.2, "upper_mark_eV": -13.1}, "Tl 6s": {"electrons_per_atom": 1.9, "centre_eV": -4.23, "lower_mark_eV": -6.0, "upper_mark_eV": -0.9}, "Tl 6p": {"electrons_per_atom": 0.9, "centre_eV": null, "lower_mark_eV": null, "upper_mark_eV": -1.2}, "Ir 5d": {"electrons_per_atom": 7.6, "centre_eV": -2.04, "lower_mark_eV": -4.4, "upper_mark_eV": -0.2}, "Br 4p": {"electrons_per_atom": 5.4, "centre_eV": -2.52, "lower_mark_eV": -4.5, "upper_mark_eV": -1.0}}, "shares_within_0.3_eV_of_the_valence_band_top_percent": {"Ir 5d": 59, "Br 4p": 37, "Tl 6s": 2, "Tl 6p": 1, "the rest": 2}, "shares_within_0.3_eV_of_the_conduction_band_bottom_percent": {"Ir 5d": 45, "Br 4p": 29, "Tl 6p": 16, "the rest": 9}, "shares_of_the_highest_filled_state_percent": {"Ir 5d": 56, "Br 4p": 39, "Tl 6s": 4, "the rest": 1}, "shares_of_the_lowest_empty_state_percent": {"Ir 5d": 46, "Br 4p": 25, "Tl 6p": 19, "the rest": 11}}, "ground_state": {"method": "r²SCAN+rVV10", "program": "our DFT code", "energy_above_hull_meV_per_atom": 44, "magnetic_order": "none"}, "notes_on_the_results": {"notes": ["Part of Tl 6p lies far down, among the s bands, which pull its lower mark down to −14.8 eV, and can pull its centre too, which comes out at −5.43 eV, so neither is given as a value.", "The highest energy at which K 3p holds most of the states is −13.10 eV, and the next band begins 2.30 eV above that."]}, "run_times": {"this_property": ["Our DFT code, r²SCAN+rVV10 single point with density of states (10 atoms, 4×4×4 k-mesh, 9×9×9 k-mesh for the density of states): 20 s on 16 vCPUs (Intel Xeon)."]}}